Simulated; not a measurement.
{"material": "amorphous Al₀.₅Ge₀.₅O₁.₅N₀.₁₇ on GaN", "family": "amorphous insulators on GaN and silicon carbide", "design": {"channel": "GaN", "host": "Al", "guest": "Ge", "share": 0.5, "nitrogen": 0.1}, "what": "one periodic stack of amorphous Al₀.₅Ge₀.₅O₁.₅N₀.₁₇ and GaN(0001), with two interfaces", "formula": "Al24Ga120Ge24H18N130O78", "method": "Quenched from the melt with the learned potential PET-MAD, and partly relaxed in r²SCAN with the channel's inner planes held. The barriers use this stack's line-up, HSE06 edges for the channel, and dielectric-dependent PBE0 edges for the vibrating glass. The channel is two mirrored halves, whose backs are capped with hydrogen and face each other across a gap.", "check_against_measurements": {"summary": "Barriers for holes were compared with 18 photoemission values from three groups, mostly of simple oxides on GaN. A change of insulator within one group's values was 0.63 eV off, against 1.03 eV for predicting no change, but among the metal oxides alone it was hardly better than predicting no change. Barriers for electrons failed the same check (1.6 eV off, no better than no change), and oxynitrides, the interface's own dipole and the other properties are unchecked.", "properties": {"barrier for holes": {"bar": "missed, with an error in a change of 0.63 eV, where 0.5 was allowed and predicting no change gives 1.03", "least_change_taken_as_resolved": "0.65 eV"}}, "failed": {"barrier for electrons": "an error in a change of 1.63 eV, against a bar of 0.50 and 1.60 for predicting no change"}}, "known_limit": "Against 12 measured cases on GaN and SiC, ten of this method's conduction edges were within about 0.8 eV, as often high as low. MgO's was about 3 eV too low, and that of an oxide of Al and Ti 1.5 eV too high. So a change in the barrier for electrons between insulators was no better than predicting none.", "caveats": ["By our own rule, a cell is partly crystallised if its cations' strongest Bragg peak is over half a perfect crystal's. Glassy ones have 0.15 to 0.4 of it, and some lie between.", "The hybrid's gaps of these glasses can miss those of real films by about 2 eV either way. Silica's is 9.9 eV against a measured 8.9 (Afanas'ev and Stesmans, 2000), and MgO's barriers on GaN are 2.3 eV for holes and 0.1 for electrons, against a measured 1.2 and 2.8 (Supardan and colleagues, 2019)."], "against_photoemission": "This very pair wasn't compared. In the check's Al₂O₃ on GaN, the insulator's conduction edge over the channel's valence edge is 0.13 eV above the median of 3 series of measurements (whose values span 0.8 eV), and the barrier for holes is within 0.1 eV of the median of 2 series of measurements (whose values span 0.8 eV). In the check's Al₀.₆₄Ti₀.₃₆O₁.₆₈ on GaN, the insulator's conduction edge over the channel's valence edge is 1.55 eV above one group's measured value, and the barrier for holes is 0.66 eV above one group's measured value. Nitrogen moves the valence edge, and this design may miss by another amount.", "quench_ps": 13.8, "partly_crystallised": false, "strongest_bragg_peak_of_the_cations": 0.209, "barriers_ev": {"electrons": 1.357, "holes": 1.494}, "r2scan_gap_at_one_k_point_ev": 1.846, "largest_force_left_ev_angstrom": 0.104, "structure_from_learned_potential": {"lattice_angstrom": [[9.567, 5.524, 0.0], [-9.567, 5.524, 0.0], [0.0, 0.0, 47.893]], "sites_fractional": [["Ga", 0.0, 0.5024, 0.5855], ["Ga", 0.1674, 0.8348, 0.5859], ["Ga", 0.9992, 0.0032, 0.5826], ["Ga", 0.1693, 0.3368, 0.5813], ["Ga", 0.3339, 0.6684, 0.5858], ["Ga", 0.3341, 0.1681, 0.5846], ["Ga", 0.5129, 0.5039, 0.5893], ["Ga", 0.6699, 0.8378, 0.585], ["Ga", 0.4929, 0.9899, 0.5886], ["Ga", 0.6687, 0.3293, 0.5876], ["Ga", 0.8377, 0.671, 0.5848], ["Ga", 0.8322, 0.1695, 0.5839], ["N", 0.1669, 0.6671, 0.572], ["N", 0.3329, 0.0008, 0.5727], ["N", 0.1673, 0.1685, 0.5707], ["N", 0.3433, 0.5035, 0.5736], ["N", 0.5006, 0.8297, 0.5721], ["N", 0.5052, 0.3358, 0.5739], ["N", 0.6706, 0.6698, 0.5729], ["N", 0.8344, 0.0043, 0.5707], ["N", 0.6596, 0.16, 0.573], ["N", 0.8327, 0.5, 0.5729], ["N", 0.0013, 0.8372, 0.5718], ["N", 0.0004, 0.3372, 0.5715], ["Ga", 0.1668, 0.6667, 0.5316], ["Ga", 0.3338, 0.9998, 0.5321], ["Ga", 0.1671, 0.1665, 0.5304], ["Ga", 0.3369, 0.5022, 0.5321], ["Ga", 0.5001, 0.8334, 0.5318], ["Ga", 0.5014, 0.3346, 0.5325], ["Ga", 0.6666, 0.6668, 0.532], ["Ga", 0.8329, 0.0003, 0.5307], ["Ga", 0.6643, 0.1651, 0.5322], ["Ga", 0.8328, 0.4994, 0.5319], ["Ga", 0.0004, 0.8335, 0.5312], ["Ga", 0.9993, 0.3339, 0.5309], ["N", 0.0, 0.5, 0.5182], ["N", 0.1667, 0.8333, 0.5182], ["N", 0.0, 0.0, 0.5182], ["N", 0.1667, 0.3333, 0.5182], ["N", 0.3333, 0.6667, 0.5182], ["N", 0.3333, 0.1667, 0.5182], ["N", 0.5, 0.5, 0.5182], ["N", 0.6667, 0.8333, 0.5182], ["N", 0.5, 0.0, 0.5182], ["N", 0.6667, 0.3333, 0.5182], ["N", 0.8333, 0.6667, 0.5182], ["N", 0.8333, 0.1667, 0.5182], ["Ga", 0.0, 0.5, 0.4774], ["Ga", 0.1667, 0.8333, 0.4774], ["Ga", 0.0, 0.0, 0.4774], ["Ga", 0.1667, 0.3333, 0.4774], ["Ga", 0.3333, 0.6667, 0.4774], ["Ga", 0.3333, 0.1667, 0.4774], ["Ga", 0.5, 0.5, 0.4774], ["Ga", 0.6667, 0.8333, 0.4774], ["Ga", 0.5, 0.0, 0.4774], ["Ga", 0.6667, 0.3333, 0.4774], ["Ga", 0.8333, 0.6667, 0.4774], ["Ga", 0.8333, 0.1667, 0.4774], ["N", 0.1667, 0.6667, 0.464], ["N", 0.3333, 1.0, 0.464], ["N", 0.1667, 0.1667, 0.464], ["N", 0.3333, 0.5, 0.464], ["N", 0.5, 0.8333, 0.464], ["N", 0.5, 0.3333, 0.464], ["N", 0.6667, 0.6667, 0.464], ["N", 0.8333, 1.0, 0.464], ["N", 0.6667, 0.1667, 0.464], ["N", 0.8333, 0.5, 0.464], ["N", 0.0, 0.8333, 0.464], ["N", 1.0, 0.3333, 0.464], ["Ga", 0.1667, 0.6667, 0.4232], ["Ga", 0.3333, 1.0, 0.4232], ["Ga", 0.1667, 0.1667, 0.4232], ["Ga", 0.3333, 0.5, 0.4232], ["Ga", 0.5, 0.8333, 0.4232], ["Ga", 0.5, 0.3333, 0.4232], ["Ga", 0.6667, 0.6667, 0.4232], ["Ga", 0.8333, 1.0, 0.4232], ["Ga", 0.6667, 0.1667, 0.4232], ["Ga", 0.8333, 0.5, 0.4232], ["Ga", 0.0, 0.8333, 0.4232], ["Ga", 1.0, 0.3333, 0.4232], ["N", 0.0, 0.5, 0.4098], ["N", 0.1667, 0.8333, 0.4098], ["N", 0.0, 0.0, 0.4098], ["N", 0.1667, 0.3333, 0.4098], ["N", 0.3333, 0.6667, 0.4098], ["N", 0.3333, 0.1667, 0.4098], ["N", 0.5, 0.5, 0.4098], ["N", 0.6667, 0.8333, 0.4098], ["N", 0.5, 0.0, 0.4098], ["N", 0.6667, 0.3333, 0.4098], ["N", 0.8333, 0.6667, 0.4098], ["N", 0.8333, 0.1667, 0.4098], ["Ga", 0.0, 0.5, 0.3689], ["Ga", 0.1667, 0.8333, 0.3689], ["Ga", 0.0, 0.0, 0.3689], ["Ga", 0.1667, 0.3333, 0.3689], ["Ga", 0.3333, 0.6667, 0.3689], ["Ga", 0.3333, 0.1667, 0.3689], ["Ga", 0.5, 0.5, 0.3689], ["Ga", 0.6667, 0.8333, 0.3689], ["Ga", 0.5, 0.0, 0.3689], ["Ga", 0.6667, 0.3333, 0.3689], ["Ga", 0.8333, 0.6667, 0.3689], ["Ga", 0.8333, 0.1667, 0.3689], ["N", 0.1667, 0.6667, 0.3556], ["N", 0.3333, 1.0, 0.3556], ["N", 0.1667, 0.1667, 0.3556], ["N", 0.3333, 0.5, 0.3556], ["N", 0.5, 0.8333, 0.3556], ["N", 0.5, 0.3333, 0.3556], ["N", 0.6667, 0.6667, 0.3556], ["N", 0.8333, 1.0, 0.3556], ["N", 0.6667, 0.1667, 0.3556], ["N", 0.8333, 0.5, 0.3556], ["N", 0.0, 0.8333, 0.3556], ["N", 1.0, 0.3333, 0.3556], ["H", 0.3333, 1.0, 0.3343], ["H", 0.1667, 0.1667, 0.3343], ["H", 0.3333, 0.5, 0.3343], ["H", 0.5, 0.8333, 0.3343], ["H", 0.6667, 0.6667, 0.3343], ["H", 0.6667, 0.1667, 0.3343], ["H", 0.8333, 0.5, 0.3343], ["H", 0.0, 0.8333, 0.3343], ["H", 1.0, 0.3333, 0.3343], ["Ga", 0.006, 0.508, 0.9967], ["Ga", 0.1679, 0.8341, 0.0029], ["Ga", 0.002, 0.0028, 0.0014], ["Ga", 0.169, 0.3321, 0.9997], ["Ga", 0.3367, 0.6661, 0.9989], ["Ga", 0.3376, 0.1667, 0.0014], ["Ga", 0.5004, 0.4994, 0.001], ["Ga", 0.664, 0.8379, 0.9997], ["Ga", 0.4985, 0.0001, 0.0004], ["Ga", 0.6682, 0.3339, 0.9995], ["Ga", 0.8322, 0.6652, 0.0004], ["Ga", 0.8367, 0.1717, 0.9987], ["N", 0.1714, 0.6674, 0.0136], ["N", 0.335, 0.0014, 0.0149], ["N", 0.1694, 0.1678, 0.0138], ["N", 0.3334, 0.4982, 0.0135], ["N", 0.4982, 0.8343, 0.0139], ["N", 0.501, 0.3344, 0.0141], ["N", 0.6656, 0.6695, 0.0128], ["N", 0.8351, 0.0039, 0.0134], ["N", 0.668, 0.1665, 0.0124], ["N", 0.8371, 0.5009, 0.0131], ["N", 0.9971, 0.8332, 0.0136], ["N", 0.0042, 0.3388, 0.0116], ["Ga", 0.1672, 0.6655, 0.054], ["Ga", 0.3341, 0.0003, 0.055], ["Ga", 0.1673, 0.1672, 0.0544], ["Ga", 0.3332, 0.5, 0.0541], ["Ga", 0.4994, 0.8331, 0.0541], ["Ga", 0.5004, 0.3336, 0.0544], ["Ga", 0.6666, 0.6675, 0.0539], ["Ga", 0.8332, 0.0007, 0.054], ["Ga", 0.6671, 0.1666, 0.0536], ["Ga", 0.8346, 0.4999, 0.0536], ["Ga", 0.9991, 0.8331, 0.0545], ["Ga", 0.0007, 0.3347, 0.0531], ["N", 0.0, 0.5, 0.0676], ["N", 0.1667, 0.8333, 0.0676], ["N", 0.0, 0.0, 0.0676], ["N", 0.1667, 0.3333, 0.0676], ["N", 0.3333, 0.6667, 0.0676], ["N", 0.3333, 0.1667, 0.0676], ["N", 0.5, 0.5, 0.0676], ["N", 0.6667, 0.8333, 0.0676], ["N", 0.5, 0.0, 0.0676], ["N", 0.6667, 0.3333, 0.0676], ["N", 0.8333, 0.6667, 0.0676], ["N", 0.8333, 0.1667, 0.0676], ["Ga", 0.0, 0.5, 0.1085], ["Ga", 0.1667, 0.8333, 0.1085], ["Ga", 0.0, 0.0, 0.1085], ["Ga", 0.1667, 0.3333, 0.1085], ["Ga", 0.3333, 0.6667, 0.1085], ["Ga", 0.3333, 0.1667, 0.1085], ["Ga", 0.5, 0.5, 0.1085], ["Ga", 0.6667, 0.8333, 0.1085], ["Ga", 0.5, 0.0, 0.1085], ["Ga", 0.6667, 0.3333, 0.1085], ["Ga", 0.8333, 0.6667, 0.1085], ["Ga", 0.8333, 0.1667, 0.1085], ["N", 0.1667, 0.6667, 0.1218], ["N", 0.3333, 1.0, 0.1218], ["N", 0.1667, 0.1667, 0.1218], ["N", 0.3333, 0.5, 0.1218], ["N", 0.5, 0.8333, 0.1218], ["N", 0.5, 0.3333, 0.1218], ["N", 0.6667, 0.6667, 0.1218], ["N", 0.8333, 1.0, 0.1218], ["N", 0.6667, 0.1667, 0.1218], ["N", 0.8333, 0.5, 0.1218], ["N", 0.0, 0.8333, 0.1218], ["N", 1.0, 0.3333, 0.1218], ["Ga", 0.1667, 0.6667, 0.1627], ["Ga", 0.3333, 1.0, 0.1627], ["Ga", 0.1667, 0.1667, 0.1627], ["Ga", 0.3333, 0.5, 0.1627], ["Ga", 0.5, 0.8333, 0.1627], ["Ga", 0.5, 0.3333, 0.1627], ["Ga", 0.6667, 0.6667, 0.1627], ["Ga", 0.8333, 1.0, 0.1627], ["Ga", 0.6667, 0.1667, 0.1627], ["Ga", 0.8333, 0.5, 0.1627], ["Ga", 0.0, 0.8333, 0.1627], ["Ga", 1.0, 0.3333, 0.1627], ["N", 0.0, 0.5, 0.1761], ["N", 0.1667, 0.8333, 0.1761], ["N", 0.0, 0.0, 0.1761], ["N", 0.1667, 0.3333, 0.1761], ["N", 0.3333, 0.6667, 0.1761], ["N", 0.3333, 0.1667, 0.1761], ["N", 0.5, 0.5, 0.1761], ["N", 0.6667, 0.8333, 0.1761], ["N", 0.5, 0.0, 0.1761], ["N", 0.6667, 0.3333, 0.1761], ["N", 0.8333, 0.6667, 0.1761], ["N", 0.8333, 0.1667, 0.1761], ["Ga", 0.0, 0.5, 0.2169], ["Ga", 0.1667, 0.8333, 0.2169], ["Ga", 0.0, 0.0, 0.2169], ["Ga", 0.1667, 0.3333, 0.2169], ["Ga", 0.3333, 0.6667, 0.2169], ["Ga", 0.3333, 0.1667, 0.2169], ["Ga", 0.5, 0.5, 0.2169], ["Ga", 0.6667, 0.8333, 0.2169], ["Ga", 0.5, 0.0, 0.2169], ["Ga", 0.6667, 0.3333, 0.2169], ["Ga", 0.8333, 0.6667, 0.2169], ["Ga", 0.8333, 0.1667, 0.2169], ["N", 0.1667, 0.6667, 0.2303], ["N", 0.3333, 1.0, 0.2303], ["N", 0.1667, 0.1667, 0.2303], ["N", 0.3333, 0.5, 0.2303], ["N", 0.5, 0.8333, 0.2303], ["N", 0.5, 0.3333, 0.2303], ["N", 0.6667, 0.6667, 0.2303], ["N", 0.8333, 1.0, 0.2303], ["N", 0.6667, 0.1667, 0.2303], ["N", 0.8333, 0.5, 0.2303], ["N", 0.0, 0.8333, 0.2303], ["N", 1.0, 0.3333, 0.2303], ["H", 0.3333, 1.0, 0.2516], ["H", 0.1667, 0.1667, 0.2516], ["H", 0.3333, 0.5, 0.2516], ["H", 0.5, 0.8333, 0.2516], ["H", 0.6667, 0.6667, 0.2516], ["H", 0.6667, 0.1667, 0.2516], ["H", 0.8333, 0.5, 0.2516], ["H", 0.0, 0.8333, 0.2516], ["H", 1.0, 0.3333, 0.2516], ["O", 0.114, 0.2987, 0.8059], ["Al", 0.3517, 0.7985, 0.6492], ["N", 0.8205, 0.5238, 0.6662], ["Al", 0.6737, 0.6005, 0.8805], ["O", 0.8147, 0.8458, 0.923], ["O", 0.157, 0.695, 0.667], ["O", 0.1379, 0.8129, 0.6231], ["Al", 0.3347, 0.8227, 0.7863], ["Ge", 0.0365, 0.1217, 0.7926], ["Al", 0.9693, 0.0161, 0.8566], ["O", 0.1316, 0.5061, 0.8258], ["Ge", 0.8681, 0.2344, 0.9244], ["O", 0.2544, 0.4015, 0.8602], ["Al", 0.1225, 0.5942, 0.7414], ["O", 0.272, 0.9371, 0.7752], ["Ge", 0.3758, 0.3388, 0.8469], ["Al", 0.0483, 0.3182, 0.8386], ["Ge", 0.3479, 0.4981, 0.9469], ["Ge", 0.2233, 0.672, 0.8444], ["N", 0.4722, 0.2444, 0.6904], ["O", 0.0003, 0.2518, 0.7221], ["Al", 0.0729, 0.1404, 0.7294], ["N", 0.5171, 0.5014, 0.8592], ["O", 0.655, 0.9851, 0.8146], ["Al", 0.1614, 0.4716, 0.7872], ["Al", 0.7106, 0.8925, 0.8992], ["Ge", 0.1523, 0.4811, 0.639], ["O", 0.8634, 0.2226, 0.8315], ["O", 0.2038, 0.2076, 0.9101], ["O", 0.1603, 0.8385, 0.965], ["Ge", 0.4894, 0.086, 0.6879], ["N", 0.715, 0.7205, 0.6753], ["O", 0.5707, 0.9212, 0.9132], ["O", 0.8931, 0.1259, 0.7757], ["Al", 0.7752, 0.1377, 0.8006], ["O", 0.9984, 0.712, 0.9154], ["O", 0.4587, 0.9754, 0.9618], ["O", 0.7443, 0.1136, 0.7291], ["O", 0.006, 0.0342, 0.9625], ["O", 0.4066, 0.0758, 0.9097], ["O", 0.4408, 0.9195, 0.6228], ["Ge", 0.0132, 0.6798, 0.6447], ["Ge", 0.5322, 0.2786, 0.7274], ["Al", 0.1734, 0.1403, 0.9455], ["O", 0.7989, 0.639, 0.9623], ["O", 0.3127, 0.8058, 0.8216], ["Ge", 0.8788, 0.8165, 0.6973], ["Al", 0.1742, 0.8358, 0.6903], ["O", 0.6493, 0.3385, 0.9625], ["Al", 0.0425, 0.3958, 0.6977], ["O", 0.4751, 0.5573, 0.7105], ["O", 0.2159, 0.0137, 0.7118], ["O", 0.6031, 0.0759, 0.8671], ["O", 0.3254, 0.4829, 0.9096], ["O", 0.4895, 0.887, 0.766], ["Al", 0.8888, 0.2499, 0.7506], ["O", 0.5642, 0.5221, 0.6275], ["O", 0.6674, 0.8863, 0.9629], ["O", 0.4647, 0.3153, 0.7564], ["O", 0.158, 0.1506, 0.6699], ["O", 0.699, 0.5509, 0.9145], ["Ge", 0.8299, 0.0229, 0.6367], ["Ge", 0.2428, 0.079, 0.8919], ["Al", 0.5728, 0.0832, 0.9013], ["O", 0.7126, 0.1998, 0.7729], ["Ge", 0.5976, 0.0474, 0.7522], ["O", 0.7134, 0.3815, 0.726], ["O", 0.8578, 0.6784, 0.7203], ["O", 0.9996, 0.0442, 0.6221], ["O", 0.3505, 0.6806, 0.8675], ["O", 0.2049, 0.5247, 0.7195], ["O", 0.1683, 0.9884, 0.9253], ["O", 0.0377, 0.1971, 0.8653], ["O", 0.6851, 0.3152, 0.6258], ["O", 0.787, 0.9519, 0.8649], ["Al", 0.6483, 0.4769, 0.9481], ["O", 0.1633, 0.4243, 0.671], ["O", 0.3642, 0.2939, 0.8114], ["Ge", 0.834, 0.523, 0.7054], ["O", 0.9787, 0.0098, 0.8199], ["O", 0.8589, 0.6775, 0.6244], ["N", 0.0854, 0.9523, 0.872], ["O", 0.0321, 0.3527, 0.911], ["O", 0.1639, 0.3359, 0.621], ["Al", 0.2868, 0.1844, 0.6934], ["O", 0.3149, 0.1332, 0.9631], ["Ge", 0.3188, 0.2997, 0.7763], ["O", 0.2511, 0.284, 0.7172], ["Ge", 0.7114, 0.5997, 0.6487], ["N", 0.3716, 0.6583, 0.9602], ["O", 0.03, 0.5422, 0.9594], ["O", 0.1935, 0.7823, 0.7253], ["Ge", 0.016, 0.7686, 0.8781], ["N", 0.4773, 0.08, 0.7299], ["O", 0.9491, 0.9689, 0.7173], ["Al", 0.8467, 0.7108, 0.9288], ["O", 0.2896, 0.8069, 0.9268], ["O", 0.6367, 0.8629, 0.7111], ["O", 0.9852, 0.5157, 0.7144], ["O", 0.8418, 0.6906, 0.8678], ["O", 0.0948, 0.6791, 0.8641], ["O", 0.3508, 0.1914, 0.8646], ["Ge", 0.8299, 0.3682, 0.647], ["O", 0.4403, 0.7329, 0.669], ["Al", 0.8382, 0.9909, 0.9474], ["Ge", 0.5547, 0.7157, 0.6903], ["Ge", 0.3211, 0.4686, 0.73], ["O", 0.8496, 0.0285, 0.672], ["O", 0.7087, 0.8648, 0.6224], ["O", 0.2196, 0.6514, 0.7731], ["Ge", 0.3096, 0.9762, 0.9427], ["O", 0.0149, 0.8155, 0.6751], ["O", 0.847, 0.0693, 0.9141], ["O", 0.3078, 0.1799, 0.6219], ["O", 0.2898, 0.6354, 0.6243], ["O", 0.6314, 0.0818, 0.6762], ["Al", 0.7321, 0.0301, 0.6963], ["O", 0.8849, 0.3164, 0.6761], ["O", 0.2138, 0.3282, 0.9604], ["Ge", 0.1651, 0.1814, 0.6353], ["O", 0.0121, 0.4211, 0.7638], ["N", 0.3087, 0.4547, 0.7675], ["O", 0.4977, 0.486, 0.96], ["Al", 0.1173, 0.6958, 0.9408], ["O", 0.5946, 0.7068, 0.8907], ["O", 0.344, 0.9352, 0.6747], ["N", 0.1527, 0.1393, 0.7647], ["O", 0.7188, 0.2347, 0.9154], ["O", 0.8632, 0.1732, 0.9602], ["Al", 0.1504, 0.3156, 0.8932], ["Ge", 0.2832, 0.9582, 0.7402], ["Al", 0.4636, 0.8334, 0.9424], ["O", 0.8383, 0.1734, 0.6226], ["Ge", 0.4216, 0.5781, 0.877], ["Al", 0.7106, 0.044, 0.8479], ["N", 0.9965, 0.4956, 0.6269]]}, "structure_after_r2scan": {"lattice_angstrom": [[9.567, 5.524, 0.0], [-9.567, 5.524, 0.0], [0.0, 0.0, 47.893]], "sites_fractional": [["Ga", 0.9977, 0.501, 0.5859], ["Ga", 0.1659, 0.8335, 0.586], ["Ga", 0.9975, 0.0013, 0.5828], ["Ga", 0.1677, 0.3354, 0.5817], ["Ga", 0.3322, 0.667, 0.5863], ["Ga", 0.3331, 0.1669, 0.5848], ["Ga", 0.511, 0.5021, 0.5893], ["Ga", 0.6683, 0.8357, 0.5851], ["Ga", 0.4915, 0.9882, 0.5889], ["Ga", 0.6669, 0.3274, 0.5877], ["Ga", 0.8356, 0.6691, 0.5851], ["Ga", 0.8307, 0.1674, 0.5843], ["N", 0.1653, 0.6657, 0.5723], ["N", 0.3317, 0.9995, 0.5728], ["N", 0.1658, 0.1672, 0.5709], ["N", 0.3417, 0.502, 0.5738], ["N", 0.4991, 0.8281, 0.5723], ["N", 0.5038, 0.3344, 0.5739], ["N", 0.669, 0.6678, 0.573], ["N", 0.8329, 0.0026, 0.5708], ["N", 0.6587, 0.1587, 0.5732], ["N", 0.831, 0.4986, 0.573], ["N", 0.9994, 0.8353, 0.572], ["N", 0.999, 0.3361, 0.5717], ["Ga", 0.1666, 0.6665, 0.5317], ["Ga", 0.3337, 0.9997, 0.5321], ["Ga", 0.1669, 0.1664, 0.5306], ["Ga", 0.3367, 0.5021, 0.5322], ["Ga", 0.4999, 0.8332, 0.5319], ["Ga", 0.5013, 0.3344, 0.5325], ["Ga", 0.6665, 0.6666, 0.532], ["Ga", 0.8328, 0.0002, 0.5308], ["Ga", 0.6641, 0.1649, 0.5323], ["Ga", 0.8327, 0.4993, 0.532], ["Ga", 0.0001, 0.8332, 0.5313], ["Ga", 0.9991, 0.3339, 0.5311], ["N", 0.0, 0.5, 0.5182], ["N", 0.1667, 0.8333, 0.5182], ["N", 0.0, 0.0, 0.5182], ["N", 0.1667, 0.3333, 0.5182], ["N", 0.3333, 0.6667, 0.5182], ["N", 0.3333, 0.1667, 0.5182], ["N", 0.5, 0.5, 0.5182], ["N", 0.6667, 0.8333, 0.5182], ["N", 0.5, 0.0, 0.5182], ["N", 0.6667, 0.3333, 0.5182], ["N", 0.8333, 0.6667, 0.5182], ["N", 0.8333, 0.1667, 0.5182], ["Ga", 0.0, 0.5, 0.4774], ["Ga", 0.1667, 0.8333, 0.4774], ["Ga", 0.0, 0.0, 0.4774], ["Ga", 0.1667, 0.3333, 0.4774], ["Ga", 0.3333, 0.6667, 0.4774], ["Ga", 0.3333, 0.1667, 0.4774], ["Ga", 0.5, 0.5, 0.4774], ["Ga", 0.6667, 0.8333, 0.4774], ["Ga", 0.5, 0.0, 0.4774], ["Ga", 0.6667, 0.3333, 0.4774], ["Ga", 0.8333, 0.6667, 0.4774], ["Ga", 0.8333, 0.1667, 0.4774], ["N", 0.1667, 0.6667, 0.464], ["N", 0.3333, 1.0, 0.464], ["N", 0.1667, 0.1667, 0.464], ["N", 0.3333, 0.5, 0.464], ["N", 0.5, 0.8333, 0.464], ["N", 0.5, 0.3333, 0.464], ["N", 0.6667, 0.6667, 0.464], ["N", 0.8333, 1.0, 0.464], ["N", 0.6667, 0.1667, 0.464], ["N", 0.8333, 0.5, 0.464], ["N", 0.0, 0.8333, 0.464], ["N", 1.0, 0.3333, 0.464], ["Ga", 0.1667, 0.6667, 0.4232], ["Ga", 0.3333, 1.0, 0.4232], ["Ga", 0.1667, 0.1667, 0.4232], ["Ga", 0.3333, 0.5, 0.4232], ["Ga", 0.5, 0.8333, 0.4232], ["Ga", 0.5, 0.3333, 0.4232], ["Ga", 0.6667, 0.6667, 0.4232], ["Ga", 0.8333, 1.0, 0.4232], ["Ga", 0.6667, 0.1667, 0.4232], ["Ga", 0.8333, 0.5, 0.4232], ["Ga", 0.0, 0.8333, 0.4232], ["Ga", 1.0, 0.3333, 0.4232], ["N", 0.0, 0.5, 0.4098], ["N", 0.1667, 0.8333, 0.4098], ["N", 0.0, 0.0, 0.4098], ["N", 0.1667, 0.3333, 0.4098], ["N", 0.3333, 0.6667, 0.4098], ["N", 0.3333, 0.1667, 0.4098], ["N", 0.5, 0.5, 0.4098], ["N", 0.6667, 0.8333, 0.4098], ["N", 0.5, 0.0, 0.4098], ["N", 0.6667, 0.3333, 0.4098], ["N", 0.8333, 0.6667, 0.4098], ["N", 0.8333, 0.1667, 0.4098], ["Ga", 0.0, 0.5, 0.3689], ["Ga", 0.1667, 0.8333, 0.3689], ["Ga", 0.0, 0.0, 0.3689], ["Ga", 0.1667, 0.3333, 0.3689], ["Ga", 0.3333, 0.6667, 0.3689], ["Ga", 0.3333, 0.1667, 0.3689], ["Ga", 0.5, 0.5, 0.3689], ["Ga", 0.6667, 0.8333, 0.3689], ["Ga", 0.5, 0.0, 0.3689], ["Ga", 0.6667, 0.3333, 0.3689], ["Ga", 0.8333, 0.6667, 0.3689], ["Ga", 0.8333, 0.1667, 0.3689], ["N", 0.1667, 0.6667, 0.3556], ["N", 0.3333, 1.0, 0.3556], ["N", 0.1667, 0.1667, 0.3556], ["N", 0.3333, 0.5, 0.3556], ["N", 0.5, 0.8333, 0.3556], ["N", 0.5, 0.3333, 0.3556], ["N", 0.6667, 0.6667, 0.3556], ["N", 0.8333, 1.0, 0.3556], ["N", 0.6667, 0.1667, 0.3556], ["N", 0.8333, 0.5, 0.3556], ["N", 0.0, 0.8333, 0.3556], ["N", 1.0, 0.3333, 0.3556], ["H", 0.3333, 1.0, 0.3343], ["H", 0.1667, 0.1667, 0.3343], ["H", 0.3333, 0.5, 0.3343], ["H", 0.5, 0.8333, 0.3343], ["H", 0.6667, 0.6667, 0.3343], ["H", 0.6667, 0.1667, 0.3343], ["H", 0.8333, 0.5, 0.3343], ["H", 0.0, 0.8333, 0.3343], ["H", 1.0, 0.3333, 0.3343], ["Ga", 0.0041, 0.5057, 0.9969], ["Ga", 0.1656, 0.8314, 0.0029], ["Ga", 0.0003, 0.0011, 0.0017], ["Ga", 0.1671, 0.33, 0.9999], ["Ga", 0.3365, 0.6646, 0.9988], ["Ga", 0.3359, 0.1643, 0.0013], ["Ga", 0.4986, 0.4974, 0.0011], ["Ga", 0.6661, 0.8367, 0.0005], ["Ga", 0.4963, 0.9959, 0.9998], ["Ga", 0.6663, 0.3318, 0.9997], ["Ga", 0.83, 0.6625, 0.0003], ["Ga", 0.8353, 0.1692, 0.9987], ["N", 0.1706, 0.6657, 0.0135], ["N", 0.3337, 0.9988, 0.0147], ["N", 0.1685, 0.1661, 0.0139], ["N", 0.3322, 0.4964, 0.0134], ["N", 0.498, 0.8323, 0.0138], ["N", 0.499, 0.3323, 0.0141], ["N", 0.6643, 0.6663, 0.0131], ["N", 0.836, 0.0042, 0.0141], ["N", 0.6657, 0.1634, 0.0121], ["N", 0.8357, 0.499, 0.0131], ["N", 0.9952, 0.831, 0.0135], ["N", 0.0029, 0.3369, 0.0117], ["Ga", 0.1672, 0.6653, 0.0539], ["Ga", 0.3341, 0.0001, 0.0548], ["Ga", 0.1672, 0.1671, 0.0544], ["Ga", 0.3331, 0.4998, 0.0541], ["Ga", 0.4991, 0.833, 0.0541], ["Ga", 0.5001, 0.3333, 0.0544], ["Ga", 0.6664, 0.667, 0.0541], ["Ga", 0.8334, 0.0009, 0.0543], ["Ga", 0.6666, 0.166, 0.0535], ["Ga", 0.8343, 0.4997, 0.0536], ["Ga", 0.9987, 0.8328, 0.0544], ["Ga", 0.0004, 0.3345, 0.0532], ["N", 0.0, 0.5, 0.0676], ["N", 0.1667, 0.8333, 0.0676], ["N", 0.0, 0.0, 0.0676], ["N", 0.1667, 0.3333, 0.0676], ["N", 0.3333, 0.6667, 0.0676], ["N", 0.3333, 0.1667, 0.0676], ["N", 0.5, 0.5, 0.0676], ["N", 0.6667, 0.8333, 0.0676], ["N", 0.5, 0.0, 0.0676], ["N", 0.6667, 0.3333, 0.0676], ["N", 0.8333, 0.6667, 0.0676], ["N", 0.8333, 0.1667, 0.0676], ["Ga", 0.0, 0.5, 0.1085], ["Ga", 0.1667, 0.8333, 0.1085], ["Ga", 0.0, 0.0, 0.1085], ["Ga", 0.1667, 0.3333, 0.1085], ["Ga", 0.3333, 0.6667, 0.1085], ["Ga", 0.3333, 0.1667, 0.1085], ["Ga", 0.5, 0.5, 0.1085], ["Ga", 0.6667, 0.8333, 0.1085], ["Ga", 0.5, 0.0, 0.1085], ["Ga", 0.6667, 0.3333, 0.1085], ["Ga", 0.8333, 0.6667, 0.1085], ["Ga", 0.8333, 0.1667, 0.1085], ["N", 0.1667, 0.6667, 0.1218], ["N", 0.3333, 1.0, 0.1218], ["N", 0.1667, 0.1667, 0.1218], ["N", 0.3333, 0.5, 0.1218], ["N", 0.5, 0.8333, 0.1218], ["N", 0.5, 0.3333, 0.1218], ["N", 0.6667, 0.6667, 0.1218], ["N", 0.8333, 1.0, 0.1218], ["N", 0.6667, 0.1667, 0.1218], ["N", 0.8333, 0.5, 0.1218], ["N", 0.0, 0.8333, 0.1218], ["N", 1.0, 0.3333, 0.1218], ["Ga", 0.1667, 0.6667, 0.1627], ["Ga", 0.3333, 1.0, 0.1627], ["Ga", 0.1667, 0.1667, 0.1627], ["Ga", 0.3333, 0.5, 0.1627], ["Ga", 0.5, 0.8333, 0.1627], ["Ga", 0.5, 0.3333, 0.1627], ["Ga", 0.6667, 0.6667, 0.1627], ["Ga", 0.8333, 1.0, 0.1627], ["Ga", 0.6667, 0.1667, 0.1627], ["Ga", 0.8333, 0.5, 0.1627], ["Ga", 0.0, 0.8333, 0.1627], ["Ga", 1.0, 0.3333, 0.1627], ["N", 0.0, 0.5, 0.1761], ["N", 0.1667, 0.8333, 0.1761], ["N", 0.0, 0.0, 0.1761], ["N", 0.1667, 0.3333, 0.1761], ["N", 0.3333, 0.6667, 0.1761], ["N", 0.3333, 0.1667, 0.1761], ["N", 0.5, 0.5, 0.1761], ["N", 0.6667, 0.8333, 0.1761], ["N", 0.5, 0.0, 0.1761], ["N", 0.6667, 0.3333, 0.1761], ["N", 0.8333, 0.6667, 0.1761], ["N", 0.8333, 0.1667, 0.1761], ["Ga", 0.0, 0.5, 0.2169], ["Ga", 0.1667, 0.8333, 0.2169], ["Ga", 0.0, 0.0, 0.2169], ["Ga", 0.1667, 0.3333, 0.2169], ["Ga", 0.3333, 0.6667, 0.2169], ["Ga", 0.3333, 0.1667, 0.2169], ["Ga", 0.5, 0.5, 0.2169], ["Ga", 0.6667, 0.8333, 0.2169], ["Ga", 0.5, 0.0, 0.2169], ["Ga", 0.6667, 0.3333, 0.2169], ["Ga", 0.8333, 0.6667, 0.2169], ["Ga", 0.8333, 0.1667, 0.2169], ["N", 0.1667, 0.6667, 0.2303], ["N", 0.3333, 1.0, 0.2303], ["N", 0.1667, 0.1667, 0.2303], ["N", 0.3333, 0.5, 0.2303], ["N", 0.5, 0.8333, 0.2303], ["N", 0.5, 0.3333, 0.2303], ["N", 0.6667, 0.6667, 0.2303], ["N", 0.8333, 1.0, 0.2303], ["N", 0.6667, 0.1667, 0.2303], ["N", 0.8333, 0.5, 0.2303], ["N", 0.0, 0.8333, 0.2303], ["N", 1.0, 0.3333, 0.2303], ["H", 0.3333, 1.0, 0.2516], ["H", 0.1667, 0.1667, 0.2516], ["H", 0.3333, 0.5, 0.2516], ["H", 0.5, 0.8333, 0.2516], ["H", 0.6667, 0.6667, 0.2516], ["H", 0.6667, 0.1667, 0.2516], ["H", 0.8333, 0.5, 0.2516], ["H", 0.0, 0.8333, 0.2516], ["H", 1.0, 0.3333, 0.2516], ["O", 0.1071, 0.2903, 0.806], ["Al", 0.3475, 0.7955, 0.6494], ["N", 0.8112, 0.518, 0.6668], ["Al", 0.6637, 0.5939, 0.8804], ["O", 0.8101, 0.8416, 0.9221], ["O", 0.1508, 0.6912, 0.6671], ["O", 0.1354, 0.8128, 0.6232], ["Al", 0.3279, 0.8165, 0.7865], ["Ge", 0.0273, 0.113, 0.7927], ["Al", 0.9589, 0.0059, 0.8568], ["O", 0.1245, 0.4985, 0.8255], ["Ge", 0.8606, 0.2292, 0.9249], ["O", 0.2429, 0.3926, 0.8599], ["Al", 0.1147, 0.5884, 0.7418], ["O", 0.2646, 0.9308, 0.7754], ["Ge", 0.3665, 0.3312, 0.8468], ["Al", 0.0443, 0.3104, 0.8388], ["Ge", 0.3425, 0.4926, 0.9466], ["Ge", 0.213, 0.6635, 0.8441], ["N", 0.4664, 0.2402, 0.6905], ["O", 0.9927, 0.2461, 0.7224], ["Al", 0.0655, 0.1349, 0.7297], ["N", 0.5062, 0.4931, 0.8595], ["O", 0.6451, 0.9809, 0.8153], ["Al", 0.1538, 0.4647, 0.7873], ["Al", 0.7011, 0.886, 0.8995], ["Ge", 0.1465, 0.4778, 0.6395], ["O", 0.8582, 0.2153, 0.8318], ["O", 0.1975, 0.202, 0.91], ["O", 0.1526, 0.8323, 0.965], ["Ge", 0.4833, 0.0818, 0.6879], ["N", 0.7079, 0.7138, 0.676], ["O", 0.5594, 0.913, 0.9134], ["O", 0.8847, 0.1197, 0.776], ["Al", 0.7668, 0.1314, 0.8009], ["O", 0.9871, 0.7039, 0.915], ["O", 0.4448, 0.9615, 0.9614], ["O", 0.7375, 0.1082, 0.7291], ["O", 0.0047, 0.0317, 0.9627], ["O", 0.3984, 0.0691, 0.9098], ["O", 0.4373, 0.9148, 0.6229], ["Ge", 0.0101, 0.6798, 0.6445], ["Ge", 0.5243, 0.2728, 0.7276], ["Al", 0.1699, 0.1379, 0.9455], ["O", 0.7928, 0.6334, 0.9621], ["O", 0.3053, 0.7985, 0.8218], ["Ge", 0.8726, 0.8122, 0.6974], ["Al", 0.1681, 0.8313, 0.6905], ["O", 0.6423, 0.3336, 0.9629], ["Al", 0.0346, 0.3907, 0.6982], ["O", 0.4674, 0.5515, 0.7107], ["O", 0.21, 0.0093, 0.712], ["O", 0.6026, 0.0773, 0.8679], ["O", 0.3177, 0.4754, 0.9095], ["O", 0.4827, 0.8813, 0.7661], ["Al", 0.8811, 0.244, 0.7509], ["O", 0.5603, 0.5176, 0.6276], ["O", 0.6795, 0.8839, 0.9643], ["O", 0.4561, 0.3066, 0.7568], ["O", 0.1534, 0.1473, 0.6699], ["O", 0.6892, 0.5439, 0.9143], ["Ge", 0.8269, 0.0178, 0.6368], ["Ge", 0.2337, 0.071, 0.8918], ["Al", 0.5659, 0.0783, 0.9018], ["O", 0.7051, 0.1931, 0.7731], ["Ge", 0.5909, 0.0417, 0.7522], ["O", 0.7052, 0.3796, 0.7269], ["O", 0.8536, 0.6758, 0.7206], ["O", 0.9973, 0.0402, 0.6222], ["O", 0.3354, 0.6701, 0.8684], ["O", 0.1965, 0.5184, 0.7199], ["O", 0.1595, 0.9831, 0.9254], ["O", 0.0291, 0.1865, 0.8654], ["O", 0.6816, 0.3122, 0.6259], ["O", 0.7775, 0.9443, 0.8652], ["Al", 0.6418, 0.4711, 0.948], ["O", 0.1555, 0.42, 0.6714], ["O", 0.3568, 0.2855, 0.8115], ["Ge", 0.8261, 0.5188, 0.7059], ["O", 0.968, 0.0006, 0.82], ["O", 0.8549, 0.674, 0.6248], ["N", 0.0769, 0.9443, 0.872], ["O", 0.024, 0.3456, 0.9107], ["O", 0.1603, 0.3331, 0.6215], ["Al", 0.2809, 0.1805, 0.6936], ["O", 0.3097, 0.128, 0.9631], ["Ge", 0.31, 0.2921, 0.7765], ["O", 0.2433, 0.2785, 0.7174], ["Ge", 0.7061, 0.5954, 0.6492], ["N", 0.3658, 0.6529, 0.9597], ["O", 0.0228, 0.5367, 0.9595], ["O", 0.1866, 0.7772, 0.7254], ["Ge", 0.0061, 0.7602, 0.8776], ["N", 0.4711, 0.0749, 0.73], ["O", 0.9423, 0.9639, 0.7174], ["Al", 0.8366, 0.7041, 0.9284], ["O", 0.2724, 0.7971, 0.9254], ["O", 0.6302, 0.8583, 0.7114], ["O", 0.9772, 0.5105, 0.7147], ["O", 0.8318, 0.6849, 0.8676], ["O", 0.081, 0.6673, 0.8634], ["O", 0.341, 0.1843, 0.8647], ["Ge", 0.8244, 0.3688, 0.6479], ["O", 0.4329, 0.728, 0.6696], ["Al", 0.8386, 0.9873, 0.9472], ["Ge", 0.548, 0.7106, 0.6907], ["Ge", 0.3131, 0.4626, 0.7302], ["O", 0.8432, 0.0222, 0.6722], ["O", 0.7069, 0.8591, 0.6226], ["O", 0.2129, 0.6451, 0.7733], ["Ge", 0.2996, 0.9709, 0.9428], ["O", 0.0093, 0.8114, 0.6751], ["O", 0.8365, 0.0635, 0.9143], ["O", 0.3059, 0.1783, 0.6221], ["O", 0.2845, 0.6316, 0.6247], ["O", 0.6246, 0.0759, 0.6763], ["Al", 0.7256, 0.0249, 0.6964], ["O", 0.8775, 0.312, 0.6765], ["O", 0.2096, 0.3236, 0.9604], ["Ge", 0.1624, 0.1787, 0.6354], ["O", 0.004, 0.4149, 0.7642], ["N", 0.2994, 0.4465, 0.7676], ["O", 0.4921, 0.4814, 0.96], ["Al", 0.1036, 0.689, 0.9405], ["O", 0.5838, 0.6996, 0.891], ["O", 0.338, 0.9302, 0.6748], ["N", 0.1441, 0.132, 0.7649], ["O", 0.7092, 0.2279, 0.9171], ["O", 0.8638, 0.1719, 0.9604], ["Al", 0.1408, 0.3067, 0.893], ["Ge", 0.277, 0.953, 0.7404], ["Al", 0.4357, 0.8186, 0.9398], ["O", 0.8352, 0.1675, 0.6228], ["Ge", 0.412, 0.571, 0.8771], ["Al", 0.7057, 0.0409, 0.8484], ["N", 0.9914, 0.4938, 0.6274]]}, "definitions": "The barrier for holes is the channel's valence edge less the insulator's, and that for electrons is the insulator's conduction edge less the channel's. By our own rule, the glass's valence edge passes over one filled level for every 20 anions, which in oxides usually puts it 0.2 to 0.7 eV under the highest, and with nitrogen can put it further. Its conduction edge passes over up to as many empty levels that are spread over fewer than ten atoms.", "run_times": ["r²SCAN and HSE06 on the channel's crystal (4 atoms): 11 s on 16 vCPUs (Intel Xeon).", "melt, quench and vibrations of the glass with PET-MAD, 6 runs (123 atoms): 3,358 to 3,711 s each on 4 vCPUs (AMD EPYC).", "r²SCAN relaxation of the glass in the DFT code, 6 runs (123 atoms): 245 to 527 s each on 16 vCPUs (AMD EPYC, Intel Xeon).", "levels of the glass in the DFT code, once with HSE06 and twice with dielectric-dependent PBE0, 6 runs (123 atoms): 474 to 824 s each on 16 vCPUs (AMD EPYC, Intel Xeon).", "melt and quench of the insulator on the channel with PET-MAD, 10 runs (304 atoms): 665 to 2,648 s each on 16 vCPUs (AMD EPYC, Intel Xeon).", "r²SCAN relaxation of the stack in the DFT code, 10 runs (394 atoms): 432 to 2,229 s each on 16 vCPUs (AMD EPYC, Intel Xeon)."]}